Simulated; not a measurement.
{"formula": "Pt5Se4", "space_group": "P2_1/c", "property": "relaxed structure and ground state", "method": {"name": "vdW-DF3-opt2", "program": "VASP 6.6.1", "in_general": "The crystal is relaxed with density functional theory in VASP, a plane-wave PAW code, using vdW-DF3-opt2, a nonlocal van der Waals functional, with spin. DFT starts from a learned potential's guess (PET-MAD or PET-OMat) where that lies near the starting structure, and from the starting structure too where the guess goes far. A few collinear magnetic orders are tried wherever a moment survives, and the relaxation keeps the starting symmetry unless such an order lowers it. All this is at 0 K, for perfectly ordered crystals, without zero-point energy, spin–orbit coupling or a Hubbard U. VASP gives the energies, forces and stresses, and our own optimiser moves the atoms and the cell, with the stress corrected for the finite cutoff."}, "structure": {"cell": {"a": 6.638, "b": 4.649, "c": 11.22, "beta": 101.41}, "sites": [["Pt", "2a", 0, 0, 0], ["Pt", "4e", 0.223, 0.163, 0.6731], ["Pt", "4e", 0.3315, 0.667, 0.0022], ["Se", "4e", 0.0891, 0.1356, 0.3612], ["Se", "4e", 0.4846, 0.5379, 0.3554]], "relaxed_in": "vdW-DF3-opt2", "starting_structure": "a measured one from the Crystallography Open Database", "before_relaxation": {"space_group": "P2_1/c", "cell": {"a": 6.577, "b": 4.61, "c": 11.122, "beta": 101.59}, "sites": [["Pt", "2a", 0, 0, 0], ["Pt", "4e", 0.223, 0.163, 0.674], ["Pt", "4e", 0.331, 0.67, 0.003], ["Se", "4e", 0.089, 0.132, 0.364], ["Se", "4e", 0.491, 0.532, 0.359]]}}, "values": {"volume_Å3_per_atom": 18.86, "density_g_per_cm3": 12.63, "formation_energy_eV_per_atom": -0.298, "band_gap_eV": 0.0, "magnetic_order": "none"}, "measured": ["Measured at an unlisted temperature: a = 6.577 Å, b = 4.610 Å, c = 11.122 Å and β = 101.59° (Matković and Schubert, Journal of the Less Common Metals, 1977; COD 9012387). The relaxed volume is 2.7% larger. In the measured cell, the relaxed fractional coordinates put every atom within 0.06 Å of its measured place."], "notes_on_the_results": {"notes": ["Relaxed Pt₅Se₄: space group P2_1/c, 18 atoms in the primitive cell, 18.86 Å³ per atom, 12.63 g/cm³", "Neighbours: Pt1 has 2 Se at 2.45 Å and 4 Pt (2 at 2.69 and 2 at 2.70 Å). Pt2 has 4 Se (2 at 2.46, 1 at 2.58 and 1 at 2.62 Å) and 2 Pt at 2.66 and 2.70 Å [PtSe₄, with angles of 77 to 164°; 1 more Se at 3.44 Å]. Pt3 has 3 Se (1 at 2.46, 1 at 2.50 and 1 at 2.51 Å) and 3 Pt (1 at 2.66, 1 at 2.69 and 1 at 2.73 Å). Se1 has 4 Pt (1 at 2.45, 2 at 2.46 and 1 at 2.62 Å). Se2 has 4 Pt at 2.46 to 2.58 Å.", "Formation energy: −0.298 eV per atom, from fcc Pt (space group Fm-3m) and trigonal Se (space group P3_121).", "Magnetism: no moments. No lower state came from starting with parallel spins.", "Band gap (vdW-DF3-opt2): none, so it is a metal. The density of states at the Fermi level, averaged over about 0.1 eV, is 0.33 per eV per atom."]}, "run_times": {"this_calculation": ["VASP, vdW-DF3-opt2 single point, 4 runs (18 atoms): from 63 s (18 k-points, spin-polarised, light settings) to 3.9 min (72 k-points, spin-polarised, light settings) on 32 vCPUs (AMD EPYC), summing to 9.7 min.", "The learned potential PET-OMat, finite-difference Hessian to precondition DFT's relaxation (18 atoms): 9 s on 4 vCPUs (AMD EPYC).", "VASP, vdW-DF3-opt2 relaxation (18 atoms, 72 k-points, 4 steps): 6.0 min on 32 vCPUs (AMD EPYC).", "VASP, vdW-DF3-opt2 single point with band energies (18 atoms, 144 k-points, bands at 609 k-points): 19 min on 32 vCPUs (AMD EPYC).", "Together these used 19 vCPU-hours."]}}